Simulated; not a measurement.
{"formula": "Rh2VGe", "space_group": "Cmcm", "property": "electric field gradients and quadrupole couplings", "method": {"name": "r²SCAN", "program": "dft", "known_error": "In our tests on 74 crystals, none a known magnet or with a U, 83 quadrupole couplings lay typically 10% from the measured ones, but small ones can be far off, and in four salts with nearly degenerate d orbitals Fe's Mössbauer splittings were mostly 1.6 to 3 times too large."}, "notes": ["The gradients are for atoms at rest. Vzz is the tensor's principal value of largest size. A coupling is the size of eQVzz/h, for the isotope's tabulated quadrupole moment Q (Stone, IAEA, INDC(NDS)-0833, 2021).", "The gradients are those of the magnetic state, whose order, uneven filling of the orbitals or slight distortion can give a site a gradient or an asymmetry that the structure's symmetry forbids. Where it makes a site's atoms differ, the largest is given. An NQR line leaves out the hyperfine field of that order, which would split it.", "The remaining notes are on the crystal's structure and ground state.", "r²SCAN can give a metal moments that are too large, or that the real one lacks, and can choose the wrong order."], "caution": "Some of these results are doubtful; see the notes after them.", "structure": {"cell": {"a": 2.87, "b": 10.916, "c": 7.164}, "sites": [["Rh", "8f", 0, 0.1236, 0.0475], ["V", "4c", 0, 0.473, 0.25], ["Ge", "4c", 0, 0.7584, 0.25]], "relaxed_in": "r²SCAN", "starting_structure": "a calculated one from the Alexandria database"}, "values": {"sites": {"Rh": {"Vzz_1e21_V_per_m2": -2.99, "asymmetry": 0.37}, "V": {"Vzz_1e21_V_per_m2": 0.88, "asymmetry": 0.35, "Vzz_axis": "along a (towards a neighbouring V)", "isotope": "51V", "quadrupole_coupling_size_MHz": 1.11, "highest_NQR_line_MHz": 0.235}, "Ge": {"Vzz_1e21_V_per_m2": 10.8, "asymmetry": 0.4, "isotope": "73Ge", "quadrupole_coupling_size_MHz": 51.3, "highest_NQR_line_MHz": 8.43}}}, "ground_state": {"method": "r²SCAN", "program": "dft", "energy_above_hull_meV_per_atom": 31, "magnetic_order": "antiferromagnetic"}, "notes_on_the_results": {"notes": ["By Löwdin's projections, V's d orbitals hold 3.76 electrons, and dxy + dx²−y² − (dxz + dyz)/2 − dz² is +0.04, with z along the axis of Vzz. These counts move charge from anions to cations, so they compare only between sites with like neighbours, and to about 0.03 electron. A positive imbalance makes Vzz more positive, but uneven p orbitals, which aren't counted, often outweigh it.", "At Rh and Ge, a coarser mesh of k-points may change the gradient by up to a quarter, or by 0.04 × 10²¹ V/m² where it is small.", "The remaining notes are on the crystal's structure and ground state.", "The crystal lies 31 meV per atom above another structure of this formula, one built by analogy in space group I4/mmm."]}, "run_times": {"this_property": ["r²SCAN single point with electric field gradients, 2 runs (16 atoms, spin-polarised): 53 s (390 k-points) and 86 s (880 k-points) on 16 vCPUs (Intel Xeon).", "r²SCAN single point (16 atoms, 450 k-points, spin-polarised): 88 s on 16 vCPUs (Intel Xeon).", "Together these used 61 vCPU-minutes."]}}